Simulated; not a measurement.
{"material": "amorphous SiO₂/largely crystalline HfO₂ with an oxide layer of 75% In and 25% V", "family": "dipole layers between amorphous silica and largely crystalline hafnia", "design": {"dopant": "In", "codopant": "V", "share": 25}, "added_cations_1e14_per_cm2": {"In": 5.44, "V": 1.81}, "method": "Learned potentials made this structure. NEP89 quenched the two films, and PET-MAD relaxed them, and then, with every mass set to 25 u, melted the middle of the stack at 5000 K, held it at 3200 K for 4.5 ps, cooled it to 1400 K in 9 ps and then to 100 K, and relaxed it. r²SCAN at 500 eV (PAW, Γ point, dipole correction) then relaxed it for up to 12 steps, towards 0.12 eV/Å. Atoms tagged 0 stayed where the potentials put them, and those tagged 2 moved as one body. The undoped stacks' and crystalline oxides' values were calculated beforehand in the DFT code, with the same PAW files. A threshold shift is the vacuum step of a blank, which is the same stack with a layer of HfO₂, less this stack's.", "check_against_measurements": "This method missed its check: for six elements, differences between mean shifts were 0.32 V off, where 0.25 was allowed and predicting no change gives 0.44. That supports a large change's direction, and not its size. The other quantities are unchecked. No measured shift was compared for In. No measured shift was compared for V.", "limits": "There is no silicon channel, gate metal or fixed charge, and the layer was put at the interface by hand. The potentials have no explicit long-range electrostatics. PET-MAD's energies favour large dipoles more than r²SCAN's do, so it probably exaggerates differences between layers. The slab's free faces can set its gap. The melt's height is fixed by an assumed volume for each oxide, which the added thickness mostly repeats.", "note": "This is one small glass. Its step scatters from glass to glass by 0.6 to 1.2 V, depending on the layer, so only the mean of many is a prediction. A state's shares are as the DFT code divides it among the atoms, and another division would give other shares.", "zero_of_the_shifts": "The blank only adds HfO₂ to HfO₂, which should shift nothing, yet its vacuum step lies 0.26 ± 0.05 V from that of the stack with no layer, for an unknown cause. So the zero of these shifts is unsure by about that much, and those from the blank were mostly more negative than the measured ones. This layer's mean shift is negative from the blank and positive from the stack with no layer, so the calculation doesn't show which way it moves a threshold.", "threshold_shift_of_all_cells_V": {"mean": -0.093, "standard_error": 0.066, "cells": 123, "mean_from_the_stack_with_no_layer": 0.174}, "r2SCAN": {"vacuum_step_hafnia_less_silica_eV": -1.609, "slab_gap_eV": 1.712, "highest_filled_state_shares": {"O": 0.95, "Si": 0.0, "Hf": 0.05, "V": 0.0, "In": 0.0}, "lowest_empty_state_shares": {"O": 0.24, "Si": 0.0, "Hf": 0.02, "V": 0.71, "In": 0.02}, "threshold_shift_V": 0.186, "largest_force_left_eV_per_angstrom": 0.094, "dopants": {"In": {"effective_coordination_number": 4.71, "oxygen_bond_angstrom": 2.135, "share_of_its_oxygens_on_Si": 0.64, "share_of_its_oxygens_on_Hf": 0.45}, "V": {"effective_coordination_number": 3.87, "oxygen_bond_angstrom": 1.734, "share_of_its_oxygens_on_Si": 0.33, "share_of_its_oxygens_on_Hf": 0.56}}, "Si_O_Si_bridges": 39, "oxygens_on_one_Si": 18, "O_O_bonds": 0}, "structure_from_the_learned_potentials": {"cell_angstrom": [10.5, 10.5, 29.0], "elements": "O O Si O O O O O O Si Si O Si Si Si O O O Si O O O Si O O O Si Si O O Si O O O Si O Si O O Si O O O O O Si O Si O Si Si O O Si Si Si O O O O O Si O O O O Si Si O O O O Hf Hf O Hf O O Hf O Hf O O Hf Hf O Hf O Hf O O O O O O Hf O O O O O Hf O Hf O O Hf Hf O O Hf O O O O O O O O O Hf O O O O Hf O O Hf Hf Hf O O Hf O Hf Hf O O O O O Hf O V O O In O O O O V O O O O O In In In O O O In In", "tags": "1000010001111101010001000001111010010001110111011001110010010001001010101112121211112221212222111111221111212121222121221211221211112222222211221111111111111111111111", "positions_angstrom": [[5.2, 4.118, 10.071], [2.27, 1.735, 8.309], [4.449, 5.534, 6.111], [8.019, 7.15, 5.118], [8.524, 3.012, 6.343], [9.516, 5.804, 9.879], [5.318, 6.712, 5.37], [0.569, 9.319, 8.559], [6.514, 10.289, 7.609], [2.913, 0.799, 9.499], [3.266, 7.384, 12.302], [5.896, 8.655, 9.722], [1.276, 9.587, 16.804], [1.849, 10.336, 12.238], [6.81, 8.898, 8.426], [10.02, 8.301, 19.822], [5.598, 1.404, 5.746], [8.336, 9.039, 9.041], [6.651, 0.181, 6.011], [6.735, 7.722, 7.316], [9.37, 0.597, 7.762], [2.532, 0.772, 13.383], [8.494, 4.187, 7.456], [1.124, 5.967, 8.234], [9.398, 8.479, 6.809], [2.342, 7.92, 7.087], [1.857, 1.486, 6.721], [8.828, 6.366, 11.249], [4.163, 1.602, 10.173], [3.422, 6.985, 13.866], [9.083, 3.047, 15.476], [7.057, 4.287, 8.156], [3.26, 3.643, 11.681], [2.818, 5.676, 6.017], [5.484, 4.293, 8.501], [1.399, 2.535, 18.266], [4.62, 2.615, 6.244], [8.17, 0.663, 5.574], [8.886, 5.684, 7.039], [6.144, 7.944, 11.161], [2.517, 8.818, 12.184], [7.275, 6.79, 10.996], [1.88, 10.378, 6.489], [4.723, 7.333, 11.607], [10.015, 1.971, 16.294], [0.106, 4.89, 9.093], [4.791, 5.529, 7.706], [2.042, 4.659, 11.46], [6.571, 9.004, 12.312], [1.972, 9.331, 7.722], [1.638, 6.504, 6.767], [8.739, 5.014, 12.272], [0.293, 10.251, 12.731], [4.598, 2.928, 11.044], [9.27, 1.555, 6.439], [6.573, 7.714, 5.696], [2.402, 6.224, 11.549], [0.367, 1.914, 6.162], [4.869, 4.063, 5.511], [7.15, 0.187, 14.277], [4.868, 2.918, 7.845], [9.285, 6.987, 6.157], [3.149, 9.836, 8.714], [9.734, 2.638, 13.957], [9.59, 3.572, 8.484], [6.321, 9.27, 5.224], [6.857, 9.169, 13.906], [9.541, 9.507, 8.065], [1.93, 0.481, 10.749], [3.066, 2.214, 5.924], [1.211, 4.286, 10.123], [0.346, 6.641, 5.766], [4.748, 4.359, 19.736], [8.293, 4.188, 19.787], [2.636, 8.106, 19.661], [3.029, 0.61, 22.344], [2.73, 0.4, 20.069], [8.279, 9.702, 21.866], [3.168, 1.593, 18.568], [6.527, 7.297, 23.879], [9.979, 1.657, 18.409], [9.801, 2.704, 11.262], [3.035, 5.627, 16.264], [6.693, 1.493, 18.6], [10.028, 5.858, 22.356], [3.025, 4.483, 23.829], [8.282, 3.193, 23.452], [8.272, 5.64, 18.323], [4.78, 8.444, 23.45], [6.973, 8.069, 19.015], [1.28, 6.974, 22.063], [4.777, 1.728, 22.059], [4.779, 6.976, 22.061], [3.026, 9.734, 23.812], [4.055, 8.039, 16.878], [8.333, 9.57, 19.759], [9.149, 7.766, 17.171], [5.009, 0.681, 17.897], [2.642, 0.061, 16.81], [8.123, 8.189, 14.288], [10.027, 7.296, 23.878], [3.029, 5.857, 22.356], [3.164, 3.019, 20.049], [1.36, 4.118, 19.757], [2.035, 3.261, 15.214], [9.999, 5.554, 20.216], [6.528, 5.86, 22.353], [3.957, 3.546, 15.859], [10.032, 2.043, 23.872], [4.319, 3.309, 17.833], [8.279, 8.447, 23.45], [1.233, 5.547, 18.23], [8.284, 4.452, 21.873], [1.283, 1.727, 22.054], [1.274, 9.699, 21.865], [6.773, 0.36, 20.211], [6.531, 9.739, 23.822], [0.569, 10.366, 18.064], [4.784, 9.7, 21.866], [10.033, 4.486, 23.83], [1.286, 9.464, 19.848], [3.029, 2.04, 23.879], [6.581, 5.57, 20.149], [0.977, 4.408, 12.728], [4.774, 4.45, 21.873], [4.778, 3.193, 23.454], [5.147, 4.795, 14.987], [6.529, 4.486, 23.824], [2.972, 6.835, 18.207], [4.638, 6.724, 15.412], [10.139, 6.816, 18.508], [3.03, 5.54, 20.086], [8.277, 6.976, 22.061], [10.031, 0.608, 22.346], [6.529, 2.046, 23.875], [1.279, 8.443, 23.45], [6.529, 0.611, 22.347], [3.031, 7.294, 23.882], [10.028, 9.737, 23.821], [8.28, 1.727, 22.059], [9.957, 0.385, 20.214], [6.378, 3.068, 19.826], [1.281, 3.192, 23.452], [1.279, 4.448, 21.87], [9.846, 3.676, 12.484], [1.354, 8.065, 17.415], [8.285, 0.274, 18.158], [10.179, 8.521, 13.595], [7.506, 2.926, 15.353], [10.067, 3.077, 19.917], [4.67, 1.717, 15.333], [5.661, 2.567, 12.174], [6.691, 6.565, 18.342], [8.27, 2.822, 18.203], [6.624, 6.627, 16.549], [4.949, 5.984, 18.371], [0.078, 6.816, 14.73], [5.529, 8.702, 14.8], [8.623, 6.588, 15.608], [1.014, 1.329, 14.662], [6.269, 1.992, 13.984], [9.572, 4.599, 15.754], [0.594, 9.799, 15.368], [9.732, 7.475, 11.894], [1.197, 5.183, 15.151], [4.576, 10.095, 16.121]]}, "structure_after_r2SCAN": {"cell_angstrom": [10.5, 10.5, 29.0], "elements": "O O Si O O O O O O Si Si O Si Si Si O O O Si O O O Si O O O Si Si O O Si O O O Si O Si O O Si O O O O O Si O Si O Si Si O O Si Si Si O O O O O Si O O O O Si Si O O O O Hf Hf O Hf O O Hf O Hf O O Hf Hf O Hf O Hf O O O O O O Hf O O O O O Hf O Hf O O Hf Hf O O Hf O O O O O O O O O Hf O O O O Hf O O Hf Hf Hf O O Hf O Hf Hf O O O O O Hf O V O O In O O O O V O O O O O In In In O O O In In", "tags": "1000010001111101010001000001111010010001110111011001110010010001001010101112121211112221212222111111221111212121222121221211221211112222222211221111111111111111111111", "positions_angstrom": [[5.154, 4.124, 10.063], [2.27, 1.735, 8.309], [4.449, 5.534, 6.111], [8.019, 7.15, 5.118], [8.524, 3.012, 6.343], [9.522, 5.744, 9.865], [5.318, 6.712, 5.37], [0.569, 9.319, 8.559], [6.514, 10.289, 7.609], [2.901, 0.787, 9.491], [3.14, 7.23, 12.12], [5.832, 8.632, 9.66], [0.983, 9.24, 16.603], [1.786, 10.172, 12.157], [6.81, 8.898, 8.426], [9.724, 7.914, 19.606], [5.598, 1.404, 5.746], [8.33, 9.038, 9.042], [6.651, 0.181, 6.011], [6.735, 7.722, 7.316], [9.37, 0.597, 7.762], [2.485, 0.411, 13.431], [8.494, 4.187, 7.456], [1.124, 5.967, 8.234], [9.398, 8.479, 6.809], [2.342, 7.92, 7.087], [1.857, 1.486, 6.721], [8.728, 6.326, 11.157], [4.169, 1.568, 10.136], [3.3, 6.854, 13.681], [8.874, 2.798, 15.3], [7.057, 4.287, 8.156], [3.205, 3.534, 11.663], [2.818, 5.676, 6.017], [5.484, 4.293, 8.501], [1.092, 2.161, 18.058], [4.62, 2.615, 6.244], [8.17, 0.663, 5.574], [8.886, 5.684, 7.039], [6.012, 7.813, 11.041], [2.372, 8.647, 11.966], [7.164, 6.68, 10.848], [1.88, 10.378, 6.489], [4.582, 7.166, 11.397], [9.762, 1.658, 16.076], [0.111, 4.856, 9.054], [4.791, 5.529, 7.706], [1.951, 4.494, 11.388], [6.38, 8.839, 12.231], [1.972, 9.331, 7.722], [1.638, 6.504, 6.767], [8.652, 5.036, 12.252], [0.212, 10.165, 12.64], [4.573, 2.9, 10.997], [9.27, 1.555, 6.439], [6.573, 7.714, 5.696], [2.252, 6.068, 11.42], [0.367, 1.914, 6.162], [4.869, 4.063, 5.511], [6.968, -0.024, 14.206], [4.868, 2.918, 7.845], [9.285, 6.987, 6.157], [3.149, 9.836, 8.714], [9.506, 2.463, 13.759], [9.59, 3.572, 8.484], [6.321, 9.27, 5.224], [6.673, 8.964, 13.82], [9.541, 9.507, 8.065], [1.925, 0.478, 10.754], [3.066, 2.214, 5.924], [1.196, 4.127, 10.015], [0.346, 6.641, 5.766], [4.445, 3.982, 19.5], [7.968, 3.784, 19.56], [2.33, 7.728, 19.462], [2.708, 0.204, 22.108], [2.408, 0.022, 19.845], [7.957, 9.296, 21.629], [2.856, 1.239, 18.37], [6.206, 6.891, 23.643], [9.67, 1.281, 18.194], [9.567, 2.734, 11.085], [2.783, 5.347, 16.049], [6.386, 1.095, 18.377], [9.707, 5.452, 22.119], [2.703, 4.077, 23.593], [7.96, 2.787, 23.216], [7.964, 5.254, 18.106], [4.458, 8.039, 23.213], [6.675, 7.682, 18.804], [0.958, 6.568, 21.827], [4.456, 1.322, 21.822], [4.458, 6.57, 21.825], [2.705, 9.328, 23.576], [3.795, 7.736, 16.699], [8.036, 9.18, 19.52], [8.856, 7.428, 17.007], [4.677, 0.323, 17.698], [2.317, -0.254, 16.58], [7.944, 7.987, 14.149], [9.706, 6.89, 23.642], [2.707, 5.451, 22.119], [2.855, 2.642, 19.847], [1.05, 3.737, 19.517], [1.772, 2.958, 15.042], [9.694, 5.158, 19.981], [6.206, 5.454, 22.116], [3.69, 3.252, 15.654], [9.711, 1.637, 23.636], [3.99, 2.977, 17.631], [7.957, 8.041, 23.214], [0.937, 5.173, 17.968], [7.962, 4.046, 21.636], [0.961, 1.321, 21.817], [0.953, 9.293, 21.629], [6.468, -0.04, 19.972], [6.21, 9.333, 23.585], [0.259, 9.992, 17.857], [4.463, 9.294, 21.63], [9.712, 4.08, 23.594], [0.98, 9.08, 19.626], [2.707, 1.634, 23.643], [6.267, 5.179, 19.912], [0.844, 4.223, 12.612], [4.453, 4.044, 21.637], [4.457, 2.787, 23.218], [4.881, 4.507, 14.794], [6.208, 4.08, 23.587], [2.69, 6.501, 17.987], [4.431, 6.444, 15.244], [9.836, 6.422, 18.303], [2.73, 5.16, 19.828], [7.956, 6.57, 21.825], [9.709, 0.202, 22.11], [6.207, 1.64, 23.639], [0.958, 8.037, 23.214], [6.207, 0.205, 22.111], [2.71, 6.888, 23.645], [9.707, 9.331, 23.584], [7.959, 1.321, 21.823], [9.635, 0.006, 19.982], [6.059, 2.671, 19.598], [0.96, 2.786, 23.215], [0.958, 4.042, 21.634], [9.662, 3.605, 12.376], [1.087, 7.714, 17.181], [7.979, -0.117, 17.922], [10.009, 8.381, 13.495], [7.297, 2.732, 15.217], [9.756, 2.696, 19.691], [4.467, 1.449, 15.185], [5.659, 2.543, 12.103], [6.408, 6.193, 18.104], [7.962, 2.432, 17.99], [6.39, 6.316, 16.316], [4.679, 5.622, 18.112], [-0.147, 6.552, 14.51], [5.354, 8.452, 14.685], [8.401, 6.326, 15.373], [0.791, 1.043, 14.491], [6.082, 1.772, 13.88], [9.375, 4.333, 15.637], [0.267, 9.495, 15.194], [9.56, 7.53, 11.73], [0.935, 4.914, 15.046], [4.245, 9.815, 15.873]]}, "run_times": ["melt and quench of 2 cells with the learned potential PET-MAD, 64 runs (166 atoms): 2,128 to 5,548 s each on 4 vCPUs (AMD EPYC, Intel Xeon).", "r²SCAN relaxation, 127 runs (166 atoms): 118 to 1,987 s each on 16 vCPUs (AMD EPYC, Intel Xeon).", "HSE06 single point, 4 runs (166 atoms): 522 to 996 s each on 16 vCPUs (AMD EPYC, Intel Xeon)."]}